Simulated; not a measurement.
{"formula": "Ba8Pt2Ag3", "space_group": "C2/m", "property": "plasma frequency and Fermi velocity", "method": {"name": "r²SCAN", "program": "The DFT code and BoltzTraP2 26.3.1", "known_error": "In our tests on 28 metals, its plasma frequencies missed the measured ones by 13% in the median and were mostly too high, most of all in the magnets Fe and FeSn, at 1.7 and 2.6 times the measured."}, "notes": ["BoltzTraP2 interpolated the bands from 6146 irreducible k-points. The sums over the Fermi surface are at 300 K, without spin–orbit coupling. The plasma frequency is Drude's, unscreened. All electrons are taken to have one mean free path λ, which isn't calculated. Correlations that make electrons heavier are left out.", "These are the figures of the magnetic order that is given, and can change much with that order."], "caution": "The crystal's structure or ground state is in some doubt; see the notes after the results.", "structure": {"cell": {"a": 16.463, "b": 9.378, "c": 8.043, "beta": 109}, "sites": [["Ba", "4i", 0.1299, 0, 0.7402], ["Ba", "4i", 0.3677, 0, 0.2715], ["Ba", "8j", 0.1372, 0.2436, 0.2715], ["Pt", "4i", 0.2518, 0, 0.5071], ["Ag", "2a", 0, 0, 0], ["Ag", "4h", 0, 0.2492, 0.5]], "relaxed_in": "r²SCAN", "starting_structure": "a calculated one from the Alexandria database"}, "values": {"plasma_frequency_eV": 1.98, "rms_fermi_velocity_1e5_m_per_s": 3.13, "resistivity_times_mean_free_path_1e-16_ohm_m2": 41.7, "lowest_plasma_frequency_eV": 1.84, "highest_plasma_frequency_eV": 2.07, "resistivity_times_mean_free_path_along_best_axis_1e-16_ohm_m2": 38.5, "resistivity_times_mean_free_path_along_worst_axis_1e-16_ohm_m2": 47.5, "spin_polarisation_of_current_percent": 21}, "ground_state": {"method": "r²SCAN", "program": "dft", "energy_above_hull_meV_per_atom": 64, "magnetic_order": "ferromagnetic", "kind_of_order_is_decided_in_this_method": false}, "notes_on_the_results": {"notes": ["The plasma frequency is 2.07 eV along b, 2.02 at 21° from the normal to the ab plane and 1.84 along [10−1], with a root mean square of 1.98.", "The resistivity times λ is 38.5 × 10⁻¹⁶ Ω m² along b, 40.2 at 26° from the normal to the ab plane and 47.5 at 4° from [10−1], with a harmonic mean of 41.7.", "The mean plasma frequency is 1.54 eV for the majority spin and 1.25 eV for the minority spin, which add in squares. In these sums the two spins have 0.43 and 0.26 states per eV and atom, with root-mean-square velocities of 3.08 and 3.19 × 10⁵ m/s. With one relaxation time, the current's spin polarisation is 21%, in favour of the majority spin.", "The remaining notes are on the crystal's structure and ground state.", "The magnetic order is undecided, since no order with opposed spins was tried. DFT often gives a metal weak moments that the real one lacks, so this one's may not be real."]}, "run_times": {"this_property": ["r²SCAN single point with band energies, 24 runs (13 atoms, 162 k-points, spin-polarised): from 90 s (bands at 320 k-points) to 6.5 min (bands at 615 k-points) on 16 vCPUs, summing to 96 min.", "BoltzTraP2, band interpolation and Boltzmann transport, 5 runs (13 atoms, 15 bands): from 4 s (40 irreducible k-points) to 30 s (2,112 irreducible k-points) on 4 vCPUs (AMD EPYC), summing to 49 s.", "BoltzTraP2, band interpolation and Boltzmann transport (13 atoms, 15 bands, 6,146 irreducible k-points): 95 s on 32 vCPUs (AMD EPYC).", "Together these used 26 vCPU-hours."]}}